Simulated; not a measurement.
{"formula": "Co3GaAl2", "space_group": "P4/mmm", "property": "orbital make-up of the electronic states", "method": {"name": "r²SCAN, with Löwdin's projections of the states", "program": "our DFT code", "known_error": "In our tests on 61 crystals, our DFT code and VASP agreed within 0.05 eV on a centre and 1 point on a share nine times in ten, but another choice of orbitals often changes a share by 10 to 60% of itself, and typically moves a centre by 0.1 eV, or by 0.3 for an early metal's d and 0.7 for a metal's p."}, "notes": ["Our DFT code projects the states on free atoms' orbitals, made orthogonal by Löwdin's method, and our own script averages over energy, so counts and shares are approximate.", "A shell's centre is the mean energy of the middle 80% of its filled states, over all its element's atoms, and its marks are the means around their 10% and 90% points. Its count includes its share of the bonds, so a formally empty shell has one too.", "Energies are from the Fermi level, and states are counted down to −12 eV, or −17 for Ga 4s, Ga 4p and Al 3p. A shell may have gaps between its marks, so its centre is a mean and needn't be a level. Weight in a distant band can pull a mark far out, and the centre too.", "Densities of states are of both spins, and are converged to about 5%, except beside narrow peaks and in dips. Those at the Fermi level are averaged over about 0.1 eV, so beside a steep edge they take in its tail.", "The rest of the states lies in shells that aren't named, such as most elements' outer s, or in no orbital, as between the atoms. Most metals' empty p shells aren't projected on, so their neighbours' counts and shares take in part of that weight.", "The remaining notes are on the crystal's structure and ground state.", "r²SCAN can give a metal moments that are too large, or that the real one lacks, and can choose the wrong order."], "caution": "The crystal's structure or ground state is in some doubt; see the notes after the results.", "structure": {"cell": {"a": 2.858, "c": 8.432}, "sites": [["Co", "1a", 0, 0, 0], ["Co", "2g", 0, 0, 0.3333], ["Ga", "1d", 0.5, 0.5, 0.5], ["Al", "2h", 0.5, 0.5, 0.1656]], "relaxed_in": "r²SCAN", "starting_structure": "a calculated one from the Alexandria database"}, "values": {"filled_shells": {"Co 3d": {"electrons_per_atom": 8.0, "centre_eV": -2.1, "lower_mark_eV": -4.1, "upper_mark_eV": -1.0}, "Ga 4s": {"electrons_per_atom": 1.0, "centre_eV": -7.98, "lower_mark_eV": -11.1, "upper_mark_eV": -4.6}, "Ga 4p": {"electrons_per_atom": 2.4, "centre_eV": -4.75, "lower_mark_eV": -9.2, "upper_mark_eV": -1.7}, "Al 3p": {"electrons_per_atom": 2.3, "centre_eV": -4.55, "lower_mark_eV": -8.6, "upper_mark_eV": -1.7}}, "states_at_the_fermi_level_per_eV_per_atom": 0.2, "mean_states_per_eV_per_atom_in_ranges_from_the_fermi_level": {"−1.5 to 0 eV": 0.94, "−0.3 to 0 eV": 0.19, "0 to 0.3 eV": 0.25, "0 to 1.5 eV": 0.48}, "shares_at_the_fermi_level_percent": {"Co 3d": 71, "Al 3p": 13, "Ga 4p": 7, "the rest": 9}, "states_at_the_fermi_level_per_eV_per_atom_of_its_element": {"Co 3d": 0.28, "Ga 4s": 0.005, "Ga 4p": 0.08, "Al 3p": 0.08}}, "ground_state": {"method": "r²SCAN", "program": "our DFT code", "energy_above_hull_meV_per_atom": 0, "magnetic_order": "antiferromagnetic"}, "notes_on_the_results": {"notes": ["Within 1.5 eV of the Fermi level the density of states, per eV and atom and averaged over about 0.1 eV, is highest (2.37) at the lower end of that range. Within 1.5 eV of the Fermi level it is lowest (0.19) at −0.10 eV.", "The remaining notes are on the crystal's structure and ground state.", "In its magnetic order, a distortion strains the crystal by up to 1.6%, which is averaged out in the structure that is given."]}, "run_times": {"this_property": ["Our DFT code, r²SCAN single point with density of states (12 atoms, 588 k-points, 3,312-point k-mesh for the density of states, spin-polarised): 67 s on 16 vCPUs (AMD EPYC)."]}}